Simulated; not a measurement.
{"formula": "NaLi2Nb3N6", "space_group": "C2/m", "property": "effective masses", "method": {"name": "r²SCAN without spin–orbit coupling or phonons, as the bare bands' conductivity masses, averaged over each edge's carriers at 300 K", "program": "The DFT code and BoltzTraP2 26.3.1", "known_error": "In our tests against HSE06 with spin–orbit coupling, r²SCAN's mean masses were 8% off for the electrons of 12 semiconductors and 13% off for the holes of nine, which were mostly too light."}, "notes": ["A carrier's mass is the harmonic mean over directions.", "The distance to the next band is the least at one k-point, among the states within 0.1 eV of the edge.", "Coordinates of k are in the reciprocal axes of the conventional cell.", "The remaining notes are on the crystal's structure and ground state.", "The gap in r²SCAN is typically 20 to 30% too narrow, by our tests."], "structure": {"cell": {"a": 13.842, "b": 3.103, "c": 6.38, "beta": 105.41}, "sites": [["Na", "2a", 0, 0, 0], ["Li", "4i", 0.3319, 0, 0.6624], ["Nb", "2c", 0, 0, 0.5], ["Nb", "4i", 0.3291, 0, 0.1734], ["N", "4i", 0.1601, 0, 0.6026], ["N", "4i", 0.1772, 0, 0.0607], ["N", "4i", 0.4894, 0, 0.2777]], "relaxed_in": "r²SCAN", "starting_structure": "a calculated one from the Alexandria database"}, "values": {"electron_mass_mₑ": 0.65, "electron_masses_by_direction_mₑ": {"along b": 0.54, "at 23° from [101]": 0.57, "at 18° from [10−1]": 1.0}, "electron_density_of_states_mass_mₑ": 1.5, "effective_density_of_conduction_states_at_300_K_per_cm3": 4.6e+19, "conduction_bottom_at": "zone-boundary point k = (0.5, 0.5, 0)", "distance_to_the_next_conduction_band_eV": 0.43, "hole_mass_mₑ": 0.48, "hole_masses_by_direction_mₑ": {"at 18° from [10−1]": 3.8, "across that direction": 0.33}, "hole_density_of_states_mass_mₑ": 1.5, "effective_density_of_valence_states_at_300_K_per_cm3": 4.6e+19, "valence_top_at": "Γ", "distance_to_the_next_valence_band_eV": 0.0}, "ground_state": {"method": "r²SCAN", "program": "dft", "energy_above_hull_meV_per_atom": 50, "magnetic_order": "none"}, "notes_on_the_results": {"notes": ["Two bands meet at the valence top, to within 5 meV."]}, "run_times": {"this_property": ["r²SCAN single point with band energies, 5 runs (12 atoms, 80 k-points): from 5 s (bands at 128 k-points) to 10 s (bands at 266 k-points) on 16 vCPUs (Intel Xeon), summing to 41 s.", "BoltzTraP2, band interpolation and Boltzmann transport (12 atoms, 6 bands, 644 irreducible k-points): 16 s on 4 vCPUs (AMD EPYC).", "Together these used 12 vCPU-minutes."]}}